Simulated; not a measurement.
{"formula": "BAs", "space_group": "F-43m", "property": "infrared spectrum", "method": {"name": "r²SCAN, from the harmonic vibrations at Γ and the Born charges", "program": "dft", "known_error": "In our tests of r²SCAN on 200 measured infrared and Raman lines of 41 crystals, half of the frequencies were within 1.6% and nine in ten within 7%, soft ones worst, but no intensity was compared with a measurement."}, "notes": ["By symmetry, the optical modes are T2, seen in both Raman and infrared spectra.", "The lines are at their harmonic, transverse frequencies. Stability away from Γ wasn't calculated. Intensities are areas, averaged over directions and for a mole of the formula as it's written. A relative one has the largest as 100. Only the main shares of the kinetic energy are given.", "The remaining notes are on the crystal's structure and ground state.", "The gap in r²SCAN is typically 20 to 30% too narrow, by our tests."], "structure": {"cell": {"a": 4.784}, "sites": [["B", "4a", 0, 0, 0], ["As", "4c", 0.25, 0.25, 0.25]], "relaxed_in": "r²SCAN", "starting_structure": "a measured one from the Crystallography Open Database"}, "values": {"infrared_active_lines": 1, "strongest_line_cm-1": 698, "its_intensity_km_per_mol": 42.6, "total_intensity_km_per_mol": 42.6, "highest_polar_longitudinal_frequency_cm-1": 700, "lines": [{"frequency_cm-1": 698, "symmetry": "T2", "relative_intensity": 100, "raman_active": true, "kinetic_energy": "B 87%"}]}, "measured": ["The measured highest Raman-active phonon that isn't an LO mode is 698 cm⁻¹, with boron enriched in boron-11, at 294 K, by Raman spectroscopy, on a single crystal (Sun et al., arXiv:1910.02152, 2019).", "A measured frequency includes anharmonicity, which a harmonic one leaves out, and a mode that the measurement doesn't see can lie higher.", "Measured: zone-centre LO phonon 714 cm⁻¹ (zinc blende, Raman scattering)."], "ground_state": {"method": "r²SCAN", "program": "dft", "energy_above_hull_meV_per_atom": 19, "magnetic_order": "none"}, "notes_on_the_results": {"notes": ["The measured lines, matched by symmetry and order, are from Kim et al. (PMC12225002).", "The Born charges, as means over directions and each element's atoms, are −0.37 for B and 0.37 for As. A flat surface's strongest phonon polariton, at which the permittivity is −1, lies at 700 cm⁻¹."]}, "run_times": {"this_property": ["r²SCAN DFPT Γ-point phonons, permittivity and Born charges with their ground state (2 atoms, 7×7×7 k-mesh, 8×8×8 k-mesh for the field's response in a reduced basis): 17 s on 4 vCPUs (Intel Xeon)."]}}